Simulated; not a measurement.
{"formula": "Ti4Fe3Pd", "space_group": "P4/mmm", "property": "relaxed structure and formation energy", "method": {"name": "r²SCAN", "program": "dft", "known_error": "On magnetic metals in our tests, it missed measured formation enthalpies by 0.08 eV per atom and volumes by 2% on average. Its competing phases and elements may have used any of our builds. Put on one zero, their energies agreed within 0.13 meV per atom in nine of ten, but about one magnetic run in fifty ended in another state."}, "notes": ["A learned potential took the relaxation's first steps, and DFT finished it. No distortion of lower symmetry was looked for, except any that an order of spins or orbitals brings, so the crystal may be unstable against one.", "The hull is built from a list of measured and predicted phases of these elements, in the same method. Most of those were relaxed by a learned potential and then loosely by DFT, which in a few left the potential's cell as it was.", "In our tests the cohesive energies of 22 transition metals missed by 0.4 eV per atom on average, and a compound carries its elements' errors in proportion.", "The states at the Fermi level are averaged over about 0.1 eV.", "A label such as Fe1 counts that element's sites, in the structure's order.", "The formation energy is relative to ω-Ti (lower in r²SCAN than its usual form), ferromagnetic bcc Fe and fcc Pd (ferromagnetic in r²SCAN, unlike the real metal; the moments lower that metal by about 10 meV per Pd atom).", "Our list of phases has no other structure of this formula, so none was compared.", "r²SCAN puts the magnetic metals Cr, Fe and Co too low in energy beside many of their compounds, so one that has been made can seem unstable, most of all where that element is among its competing phases. In our tests, the formation energies of CoSb, Co₂P, Zr₂Co, HfCo₂, FeGe, FeSi and Cr₃Si lay about 0.1 to 0.2 eV per atom above measured ones, but those of Pt's alloys with Cr or Fe (CrPt₃, FePt, FePt₃ and Fe₃Pt) lay about as far below.", "r²SCAN can give a metal moments that are too large, or that the real one lacks, and can choose the wrong order."], "structure": {"cell": {"a": 4.29, "c": 6.108}, "sites": [["Ti", "4i", 0, 0.5, 0.2385], ["Fe", "1a", 0, 0, 0], ["Fe", "1b", 0, 0, 0.5], ["Fe", "1c", 0.5, 0.5, 0], ["Pd", "1d", 0.5, 0.5, 0.5]], "relaxed_in": "r²SCAN", "before_relaxation": {"source": "a calculated one from the Alexandria database", "space_group": "P4/mmm", "cell": {"a": 4.235, "c": 6.12}, "sites": [["Ti", "4i", 0, 0.5, 0.2387], ["Fe", "1a", 0, 0, 0], ["Fe", "1b", 0, 0, 0.5], ["Fe", "1c", 0.5, 0.5, 0], ["Pd", "1d", 0.5, 0.5, 0.5]]}}, "values": {"formation_energy_eV_per_atom": -0.283, "energy_above_hull_meV_per_atom": 27, "cohesive_energy_eV_per_atom": 4.89, "band_gap_eV": 0.0, "states_at_fermi_level_per_eV_per_atom": 0.65, "unenhanced_sommerfeld_coefficient_mJ_per_K2_per_mol_of_atoms": 1.53, "density_g_per_cm3": 6.87, "volume_Å3_per_atom": 14.05, "magnetic_order": "ferrimagnetic", "kind_of_order_is_decided_in_this_method": true, "net_moment_μB_per_formula_unit": 1.49, "dimensions_of_bonding": 3, "is_polar": false, "nearest_neighbours_Å": {"Ti–Fe": 2.59, "Ti–Pd": 2.67}, "neighbours": {"Ti": "6 Fe (4 at 2.59 and 2 at 2.67 Å), 2 Pd at 2.67 Å and 6 Ti (1 at 2.91, 4 at 3.03 and 1 at 3.19 Å)", "Fe1": "8 Ti at 2.59 Å and 6 Fe (4 at 3.03 and 2 at 3.05 Å)", "Fe2": "8 Ti at 2.67 Å, 4 Pd at 3.03 Å and 2 Fe at 3.05 Å", "Fe3": "8 Ti at 2.59 Å, 4 Fe at 3.03 Å and 2 Pd at 3.05 Å", "Pd": "8 Ti at 2.67 Å and 6 Fe (4 at 3.03 and 2 at 3.05 Å)"}, "lowest_mixture_of_other_formulas": [{"formula": "TiFe", "space_group": "Pm-3m", "share_of_atoms": 0.75, "formation_energy_eV_per_atom": -0.228, "structure_is_from": "the Materials Project"}, {"formula": "Ti2Pd3", "space_group": "Cmcm", "share_of_atoms": 0.156, "formation_energy_eV_per_atom": -0.616, "structure_is_from": "the Materials Project"}, {"formula": "Ti2Pd", "space_group": "I4/mmm", "share_of_atoms": 0.094, "formation_energy_eV_per_atom": -0.453, "structure_is_from": "the Materials Project"}], "energy_above_that_mixture_meV_per_atom": 27}, "run_times": {"relaxation_and_ground_state": ["The learned potential PET-OMat, first guess at the structure, which DFT may not use (8 atoms): 10 s on 4 vCPUs (Intel Xeon).", "r²SCAN single point, 3 runs (8 atoms, spin-polarised): from 11 s (96 k-points) to 18 s (256 k-points, light settings) on 4 vCPUs (AMD EPYC), summing to 46 s.", "r²SCAN relaxation, 5 runs (spin-polarised): from 8 s (8 atoms, 360 k-points, 4 steps) to 40 s (16 atoms, 243 k-points, 6 steps) on 16 vCPUs, summing to 1.9 min.", "r²SCAN single point, 17 runs: from 4 s (8 atoms, 256 k-points, light settings) to 53 s (16 atoms, 128 k-points, spin-polarised, light settings) on 4 vCPUs, summing to 5.9 min.", "r²SCAN single point, 2 runs (16 atoms, 128 k-points, spin-polarised, light settings): 13 to 39 s each on 16 vCPUs (Intel Xeon).", "r²SCAN single point with band energies (8 atoms, 768 k-points, bands at 193 k-points, spin-polarised): 21 s on 16 vCPUs (Intel Xeon).", "Together these used 78 vCPU-minutes."]}}